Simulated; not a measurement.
{"material": "amorphous In₈₂Ga₉Si₉ oxide", "family": "amorphous oxide semiconductors", "design": {"base": "In", "second": "Si", "second_percent": 9, "third": "Ga", "third_percent": 9, "fourth": null, "fourth_percent": 0}, "nominal_atomic_percent": {"Ga": 3.54, "In": 32.22, "O": 60.71, "Si": 3.54}, "method": "One cell of this glass, which learned potentials quenched from the melt and DFT then relaxed. One cell's values scatter about the glass's. Springs kept the hot anions from pairing. So fast a quench leaves more disorder than a real glass has, and the composition may really crystallise or unmix. VASP then calculated the cells in r²SCAN+rVV10 at one k-point, without spin. A cell counts as relaxed if no force is over 0.15 eV/Å. A learned potential proposes how the ions follow a strain or a field, and directions in which it slides are pinned. That can leave one cell's modulus a fifth too high. The moduli are Voigt's averages, an upper bound. Neighbours are counted within 1.32 times the cation's usual distance to its three nearest anions, and their means are over the cations. The mean bond length averages each kind of bond's median. The formation energy is from the elements' crystals and molecules, whose runs had their own cutoff and k-meshes, with no correction. The electrons' responses are plain r²SCAN's. The spectrum is of independent electrons on a finer mesh, with the empty bands raised by HSE06's shift. Tauc's line is fitted where α is 30,000 to 200,000 per cm, and no gap is given where it ends well below the cells' lowest transitions. The index is at 633 nm, from ε∞ in a finite field, with that spectrum's dispersion.", "check_against_measurements": {"summary": "Against measurements on dense films and bulk glasses of oxides and oxynitrides, this method's mean error, and its root-mean-square error in a change, were: density 1% low and 5% (45 cases); Young's modulus 18% low and 21% (29 cases); index 1% high and 3% (34 cases); dielectric constant κ 3% low and 37% (76 cases); Tauc gap 13% low and 23% (31 cases, and 1 with no value). Over amorphous materials of all sorts, they were 1% high and 2% for 50 bond lengths, and 1% high and 13% for 53 coordination numbers. No formation energy or thermal conductivity was compared.", "properties": {"density": {"bar": "met", "least_change_taken_as_resolved": "12%"}, "Young's modulus": {"bar": "missed, with an error in a change of 21% (23% among films), against a bar of 11% and 64% for predicting no change", "least_change_taken_as_resolved": "26%"}, "refractive index": {"bar": "missed, with an error in a change of 4.1% among films, against a bar of 3.5% and 19% for predicting no change", "least_change_taken_as_resolved": "7%"}, "dielectric constant κ": {"bar": "missed, with an error in a change of 37% (45% among films), against a bar of 15% and 90% for predicting no change", "least_change_taken_as_resolved": "57%"}, "mean bond length": {"bar": "missed, with an error in a change of 2.7% among films, against a bar of 2% and 22% for predicting no change", "least_change_taken_as_resolved": "4%"}, "mean coordination number": {"bar": "missed, with an error in a change of 13% (15% among films), against a bar of 10% and 69% for predicting no change", "least_change_taken_as_resolved": "17%"}}}, "atoms_in_the_cell": {"Ga": 4, "In": 32, "O": 60, "Si": 3}, "density_g_per_cm3": 6.305, "youngs_modulus_gpa": 95.787, "mean_coordination": 5.282, "mean_bond_length_angstrom": 2.106, "formation_energy_ev_per_atom": -1.883, "bulk_modulus_gpa": 95.274, "shear_modulus_gpa": 35.944, "failures": [], "structure_from_the_learned_potential": {"cubic_cell_side_angstrom": 11.008, "positions_angstrom": {"Ga": [[3.736, 9.9, 2.817], [5.389, 5.46, 1.2], [2.821, 3.693, 0.263], [4.908, 7.935, 5.47]], "In": [[1.672, 10.68, 0.39], [9.558, 5.231, 4.715], [9.878, 6.952, 7.732], [6.719, 9.249, 8.343], [0.037, 10.346, 5.512], [1.473, 4.559, 8.211], [2.912, 1.871, 2.613], [6.011, 4.587, 4.229], [9.489, 8.807, 10.674], [6.044, 3.503, 9.981], [4.389, 4.983, 6.896], [0.631, 6.096, 0.589], [10.608, 2.689, 6.026], [7.618, 4.411, 7.256], [2.058, 4.736, 3.979], [0.417, 8.331, 3.098], [3.396, 7.134, 2.276], [6.159, 0.862, 3.823], [4.886, 0.564, 10.581], [9.702, 3.589, 9.59], [8.056, 0.894, 10.135], [3.377, 10.14, 7.946], [7.924, 8.019, 4.934], [7.756, 3.185, 1.78], [3.889, 6.925, 9.892], [10.896, 3.025, 1.867], [7.27, 6.49, 9.742], [5.57, 1.539, 7.228], [6.454, 9.028, 1.338], [9.246, 0.191, 2.339], [8.703, 6.596, 2.075], [1.87, 7.348, 6.317]], "O": [[1.067, 1.162, 1.741], [1.506, 6.489, 2.913], [3.676, 0.898, 6.463], [1.292, 4.231, 10.341], [10.083, 4.977, 1.36], [10.954, 3.169, 8.027], [5.637, 6.181, 5.568], [1.256, 8.807, 4.971], [8.079, 10.939, 8.078], [8.541, 8.151, 8.849], [3.007, 5.837, 5.408], [3.096, 5.851, 8.255], [2.999, 2.806, 4.494], [4.85, 2.17, 9.05], [10.448, 7.794, 1.276], [8.899, 5.37, 8.895], [8.784, 3.631, 5.804], [2.7, 3.337, 6.954], [5.786, 3.494, 6.213], [6.712, 10.231, 10.457], [9.748, 7.144, 3.935], [5.655, 7.658, 9.143], [6.386, 8.809, 6.136], [4.09, 0.459, 3.665], [2.595, 8.476, 9.139], [4.67, 10.167, 1.251], [6.096, 5.062, 8.515], [7.907, 4.928, 3.24], [6.632, 1.953, 0.343], [9.71, 0.851, 6.168], [8.469, 6.363, 6.255], [9.341, 10.745, 0.338], [1.212, 1.3, 5.772], [0.152, 3.9, 4.311], [1.942, 3.791, 2.002], [9.42, 2.52, 0.256], [7.879, 7.624, 0.402], [2.937, 0.066, 9.823], [4.336, 4.703, 10.831], [9.253, 2.171, 2.889], [7.184, 7.799, 3.005], [4.289, 8.388, 3.73], [5.095, 7.263, 0.891], [0.411, 5.862, 6.809], [2.531, 6.736, 0.417], [7.276, 10.625, 2.684], [3.581, 8.517, 6.616], [7.838, 2.728, 8.837], [7.008, 0.704, 5.794], [0.466, 8.654, 7.59], [10.495, 10.168, 3.498], [0.235, 7.046, 9.591], [5.289, 10.706, 8.249], [4.535, 5.253, 2.801], [8.939, 9.591, 5.91], [0.407, 9.604, 10.103], [2.142, 9.343, 2.028], [6.992, 4.869, 0.479], [3.638, 2.083, 0.688], [6.144, 2.789, 3.16]], "Si": [[0.991, 8.435, 9.136], [2.661, 2.054, 5.94], [8.356, 0.014, 6.483]]}}, "structure_relaxed_by_dft": {"cubic_cell_side_angstrom": 10.959, "positions_angstrom": {"Ga": [[3.697, 9.871, 2.816], [5.351, 5.445, 1.198], [2.789, 3.673, 0.227], [4.889, 7.907, 5.437]], "In": [[1.642, 10.66, 0.383], [9.546, 5.205, 4.705], [9.823, 6.933, 7.677], [6.689, 9.207, 8.306], [0.074, 10.241, 5.552], [1.441, 4.547, 8.132], [2.934, 1.878, 2.594], [5.977, 4.56, 4.21], [9.414, 8.79, 10.632], [6.018, 3.49, 9.941], [4.388, 4.96, 6.875], [0.608, 6.067, 0.568], [10.578, 2.641, 5.963], [7.609, 4.38, 7.22], [2.089, 4.724, 3.932], [0.4, 8.292, 3.081], [3.353, 7.125, 2.248], [6.126, 0.859, 3.837], [4.852, 0.556, 10.511], [9.698, 3.576, 9.583], [8.036, 0.89, 10.123], [3.353, 10.134, 7.884], [7.884, 7.98, 4.91], [7.71, 3.163, 1.784], [3.858, 6.903, 9.829], [10.84, 3.017, 1.945], [7.236, 6.455, 9.697], [5.598, 1.54, 7.223], [6.411, 8.989, 1.346], [9.206, 0.184, 2.381], [8.649, 6.545, 2.061], [1.886, 7.302, 6.288]], "O": [[1.059, 1.158, 1.782], [1.476, 6.449, 2.883], [3.716, 0.895, 6.426], [1.242, 4.208, 10.26], [10.019, 4.939, 1.346], [10.886, 3.15, 7.965], [5.638, 6.163, 5.542], [1.308, 8.749, 4.921], [8.05, 10.905, 8.074], [8.502, 8.116, 8.805], [3.022, 5.807, 5.377], [3.044, 5.86, 8.179], [3.024, 2.815, 4.471], [4.8, 2.194, 9.001], [10.393, 7.756, 1.253], [8.877, 5.343, 8.866], [8.76, 3.589, 5.758], [2.715, 3.323, 6.936], [5.782, 3.467, 6.17], [6.725, 10.155, 10.439], [9.702, 7.111, 3.917], [5.624, 7.618, 9.09], [6.36, 8.805, 6.11], [4.062, 0.463, 3.682], [2.586, 8.466, 9.086], [4.626, 10.145, 1.236], [6.064, 5.039, 8.464], [7.87, 4.886, 3.233], [6.587, 1.934, 0.346], [9.699, 0.812, 6.156], [8.41, 6.315, 6.229], [9.332, 10.715, 0.38], [1.249, 1.274, 5.744], [0.174, 3.854, 4.234], [1.939, 3.786, 1.967], [9.378, 2.496, 0.29], [7.836, 7.573, 0.4], [2.878, 0.107, 9.749], [4.305, 4.695, 10.761], [9.177, 2.159, 2.938], [7.135, 7.751, 2.989], [4.286, 8.353, 3.694], [5.061, 7.25, 0.884], [0.376, 5.833, 6.703], [2.498, 6.714, 0.39], [7.231, 10.56, 2.701], [3.571, 8.502, 6.59], [7.808, 2.718, 8.806], [7.003, 0.69, 5.781], [0.463, 8.652, 7.52], [10.422, 10.099, 3.552], [0.246, 7.008, 9.497], [5.265, 10.675, 8.277], [4.474, 5.229, 2.797], [8.92, 9.496, 5.945], [0.38, 9.572, 10.048], [2.109, 9.296, 2.009], [6.963, 4.847, 0.484], [3.615, 2.063, 0.658], [6.064, 2.768, 3.125]], "Si": [[0.982, 8.42, 9.074], [2.688, 2.046, 5.909], [8.342, 10.948, 6.478]]}}, "run_times": ["melt and quench on the learned potential PET-MAD-S 1.6 (with VASP's single points, to correct its pressure), 6 runs (97 to 102 atoms): 3,500 to 5,433 s each on 16 vCPUs (AMD EPYC, Intel Xeon).", "r²SCAN+rVV10 relaxation in VASP, 6 runs (97 to 102 atoms): 1,016 to 11,184 s each on 16 vCPUs (AMD EPYC, Intel Xeon).", "r²SCAN response to a field in VASP, 4 runs (97 to 102 atoms): 1,651 to 3,754 s each on 16 vCPUs (AMD EPYC, Intel Xeon).", "r²SCAN+rVV10 force constants in VASP, 4 runs (97 to 102 atoms): 1,760 to 2,006 s each on 16 vCPUs (AMD EPYC).", "r²SCAN+rVV10 elastic constants in VASP, 6 runs (97 to 102 atoms): 2,668 to 4,517 s each on 16 vCPUs (AMD EPYC).", "HSE06 levels in VASP, 4 runs (97 to 102 atoms): 282 to 579 s each on 16 vCPUs (AMD EPYC).", "r²SCAN optical spectrum in VASP, 4 runs (97 to 102 atoms): 1,111 to 2,570 s each on 16 vCPUs (AMD EPYC, Intel Xeon).", "r²SCAN response to a field in VASP (again, by damped steps, as the Born charges had missed their sum rule) (99 atoms): 5,828 s on 16 vCPUs (AMD EPYC)."]}